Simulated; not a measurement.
{"formula": "HgSe", "space_group": "F-43m", "property": "relaxed structure and ground state", "method": {"name": "HSEsol", "program": "dft", "in_general": "The crystal is relaxed with density functional theory in a plane-wave PAW code, using HSEsol, a hybrid of PBEsol with a quarter of exact exchange at short range, with spin. DFT starts from a learned potential's guess (PET-MAD or PET-OMat) where that lies near the starting structure, and from the starting structure too where the guess goes far. A few collinear magnetic orders are tried wherever a moment survives, and the relaxation keeps the starting symmetry unless such an order lowers it. All this is at 0 K, for perfectly ordered crystals, without zero-point energy, spin–orbit coupling, a Hubbard U or long-range dispersion forces. Here r²SCAN relaxes each crystal first and searches its magnetic orders. HSEsol then relaxes it again on a coarser k-mesh, and its energy is corrected to the usual mesh by the change that r²SCAN shows between the two. In HSE06, where we tested it, that leaves an error of about 2 meV per atom in an insulator, and up to 20 in a metal. Where both functionals give a crystal no moments and a gap of over 0.15 eV, and r²SCAN shows that the coarser mesh displaces its structure, that is corrected in the same way.", "caveats": ["HSEsol keeps HSE06's screening length, which HSE06's authors chose partly by its agreement with 13 solids' measured band gaps."]}, "notes": ["HSEsol began from r²SCAN's result, and ran on a coarser k-mesh. Its energy is corrected to the usual mesh by the change that r²SCAN shows between the two, which in a metal leaves it uncertain by 5 to 20 meV per atom."], "structure": {"cell": {"a": 6.103}, "sites": [["Hg", "4a", 0, 0, 0], ["Se", "4c", 0.25, 0.25, 0.25]], "relaxed_in": "HSEsol", "starting_structure": "a measured one from the Crystallography Open Database", "before_relaxation": {"space_group": "F-43m", "cell": {"a": 6.072}, "sites": [["Hg", "4a", 0, 0, 0], ["Se", "4c", 0.25, 0.25, 0.25]]}}, "values": {"volume_Å3_per_atom": 28.42, "density_g_per_cm3": 8.17, "formation_energy_eV_per_atom": -0.32, "band_gap_eV": 0.0, "magnetic_order": "none"}, "measured": ["Measured at an unlisted temperature: a = 6.084 Å (Earley, American Mineralogist 35, 337, 1950; COD 9000047). The relaxed volume is 0.9% larger.", "The calculation began from the structure of COD 1538962 (Inorganic Materials (USSR) 25, 198, 1989)."], "notes_on_the_results": {"notes": ["Relaxed HgSe: space group F-43m, 2 atoms in the primitive cell, 28.42 Å³ per atom, 8.17 g/cm³", "Neighbours: Hg has 4 Se at 2.64 Å [HgSe₄ tetrahedron]. Se has 4 Hg at 2.64 Å.", "Formation energy: −0.320 eV per atom, from solid Hg (space group R-3m) and trigonal Se (space group P3_121).", "Magnetism: no moments. No lower state with moments came from a search in r²SCAN.", "r²SCAN had relaxed the crystal to 29.55 Å³ per atom.", "Band gap (HSEsol): none, or under 0.05 eV. The band edges aren't followed once the gap has closed, so how far the bands overlap or have crossed is unknown."]}, "run_times": {"this_calculation": ["r²SCAN single point, 6 runs (2 atoms): from 2 s (9×9×9 k-mesh) to 12 s (1,024 k-points, spin-polarised, light settings) on 4 vCPUs (Intel Xeon), summing to 33 s.", "r²SCAN relaxation, 2 runs (2 atoms): 24 s (15×15×15 k-mesh, 3 steps) and 27 s (12×12×12 k-mesh, 4 steps) on 4 vCPUs (Intel Xeon).", "HSEsol relaxation (2 atoms, 9×9×9 k-mesh, 4 steps): 6.4 min on 16 vCPUs (Intel Xeon).", "Together these used 1.8 vCPU-hours."]}}